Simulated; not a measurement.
{"formula": "NiCr2S4", "space_group": "C2/m", "property": "surface energy and band edges", "of": {"face": "(1 0 0)", "termination": "half a plane of Ni, with S at 1.34 Å beneath it as cut"}, "method": {"name": "r²SCAN on a slab, with HSE06 for the band edges that are marked so", "program": "dft", "known_error": "Magnets with a gap are untested, and on ten faces of other crystals ionisation energies were on average 0.8 eV too low in r²SCAN and 0.4 eV off in HSE06, and up to 1.7 and 1.1 too low."}, "notes": ["The band edges given are the crystal's own.", "The surface stress is rough: in our test on one face of a metal, it went from 0.8 to 1.9 N/m with the mesh and the thickness.", "The moments are sizes, for each element's outermost atoms, however deep those lie. Each is within a sphere whose radius is about 0.4 of its atom's shortest bond, so a change in that bond at the face changes the value by that alone.", "The cut leaves half of one plane on each side, and a face that ends in a whole plane can have very different values.", "The cut breaks 14.8 Ni–S (2.37 to 2.45 Å) and 4.9 Ni–Cr (2.92 Å) bonds per nm², for the two new faces together.", "The slab's atoms weren't shaken in DFT, so any distortion that orders the orbitals at the face may have been missed. In our tests with a U on six faces whose ions have a choice of orbitals, shaking lowered two surface energies, by 12 and 23%.", "The slab is bare and stoichiometric. A learned potential (PET-OMat) chose its cut and starting positions, from which r²SCAN relaxed it, with its middle held. A reconstruction may have been missed.", "The remaining notes are on the crystal's structure and ground state.", "A real form can lie above another if it is made at high pressure or temperature. DFT can also misrank two forms, as r²SCAN puts rutile above anatase, and hcp Co above bcc.", "r²SCAN's large moments can open a gap in a chalcogenide or pnictide of Fe, Co or Ni that is really a metal, as FeSe is, though a real gap may also be over twice as wide.", "r²SCAN can choose the wrong magnetic order, or give one to a crystal that really has none."], "caution": "Some of these results are doubtful; see the notes after them.", "structure": {"cell": {"a": 12.469, "b": 3.445, "c": 5.898, "beta": 117}, "sites": [["Ni", "2a", 0, 0, 0], ["Cr", "4i", 0.262, 0, 0.2818], ["S", "4i", 0.1208, 0, 0.4474], ["S", "4i", 0.3656, 0, 0.0214]], "relaxed_in": "r²SCAN", "starting_structure": "a calculated one from the Materials Project", "slab": {"atoms": 84, "thickness_A": 16.7, "surface_cell": {"a": 6.89, "b": 11.8, "gamma": 90.0}}}, "values": {"surface_energy_J_per_m2": 0.86, "ionisation_energy_eV": 5.77, "electron_affinity_eV": 5.33, "ionisation_energy_hse06_eV": 6.33, "electron_affinity_hse06_eV": 4.75, "work_function_eV": 5.79, "gap_at_face_eV": 0.0, "tensile_surface_stress_averaged_over_directions_N_per_m": 0.6, "outer_atoms_move_out_from_slab_middle_A": {"Ni": -0.7}, "moment_within_spheres_of_topmost_atoms_μB": {"Ni": 0.33, "Cr": 2.58}, "their_moment_within_spheres_in_the_crystal_μB": {"Ni": 1.31, "Cr": 2.62}}, "ground_state": {"method": "r²SCAN", "program": "dft", "energy_above_hull_meV_per_atom": 10, "magnetic_order": "antiferromagnetic"}, "notes_on_the_results": {"notes": ["Relaxing doubles the face's cell.", "The slab was started in the crystal's magnetic order, and no other was tried, but the spins of some Ni atoms near a face turned over.", "The slab has no gap. That may be because its faces have states of their own, but also because its d or f electrons have filled other orbitals than in the crystal, so all its values are doubtful.", "HSE06 was run on a mesh that is coarse for a slab with no gap, so its band edges are less sure.", "The remaining notes are on the crystal's structure and ground state.", "The crystal lies 10 meV per atom above another structure of this formula, one from our own calculations in space group I4_1md.", "Against the structure on which the magnetic orders were first compared, the lowest one's relaxation strains the crystal by up to 1.7% and shifts atoms by up to 0.06 Å."]}, "run_times": {"this_property": ["The learned potential PET-OMat, first guess at the structure, which DFT may not use (14 atoms): 11 s on 4 vCPUs (AMD EPYC).", "The learned potential PET-OMat, screening and relaxations of candidate slabs, 4 runs: from 2.0 min (at most 200 atoms, 2 faces) to 5.3 min (at most 96 atoms, 13 faces) on 16 vCPUs, summing to 12 min.", "r²SCAN relaxation in a fixed cell, 8 runs (spin-polarised, cell with vacuum): from 22 s (28 atoms, 14 k-points, 5 steps) to 9.6 min (84 atoms, 24 k-points, 8 steps) on 16 vCPUs, summing to 27 min.", "r²SCAN single point, 12 runs (spin-polarised): from 10 s (28 atoms, 10 k-points, cell with vacuum) to 12 min (126 atoms, 32 k-points, cell with vacuum) on 16 vCPUs (AMD EPYC), summing to 37 min.", "r²SCAN single point with band energies, 2 runs (spin-polarised): 9 s (14 atoms, 135 k-points, bands at 1 k-point) and 54 s (42 atoms, 27 k-points, bands at 23 k-points, cell with vacuum) on 16 vCPUs (AMD EPYC).", "r²SCAN single point with band energies (14 atoms, 36 k-points, bands at 1 k-point, spin-polarised): 12 s on 4 vCPUs (AMD EPYC).", "HSE06 single point with band energies (14 atoms, 36 k-points, bands at 3 k-points, spin-polarised): 33 s on 16 vCPUs (AMD EPYC).", "HSE06 single point, 2 runs (spin-polarised, cell with vacuum): 2.2 min (28 atoms, 10 k-points) and 10 min (56 atoms, 6 k-points) on 16 vCPUs (AMD EPYC).", "HSE06 single point, with its SCF unconverged, 2 runs (84 atoms, 6 k-points, spin-polarised, cell with vacuum): 72 min to 2.1 h each on 32 vCPUs (Intel Xeon).", "Together these used 129 vCPU-hours.", "These runs were for 3 cuts of its faces together."]}}